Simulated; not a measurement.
{"formula": "GaSnI2Cl", "space_group": "Cmcm", "property": "Bader charges", "method": {"name": "r²SCAN+rVV10, with Bader's analysis of the density", "program": "our DFT code", "known_error": "In our tests on over 100 crystals, our DFT code's and VASP's mean charges of an element differed by 0.01 e in the median, and by about 0.3 e at most, in perchlorates, where our DFT code's match a calculation with all the electrons."}, "notes": ["A Bader charge is not an oxidation state: in a salt it's usually smaller, and in an alloy it also counts how the atoms share the space.", "Our own script averages the atoms' charges, and gives any maximum of the density on a bond between two like atoms of a non-metal or metalloid to those atoms.", "The values leave out spin–orbit coupling.", "The remaining notes are on the crystal's structure and ground state.", "The gap of a halide in r²SCAN+rVV10 is typically 25 to 35% too narrow, by our tests.", "With spin–orbit coupling a gap in r²SCAN+rVV10 is usually too narrow, so it needn't be nearer the real one than the gap without."], "values": {"mean_charges_e": {"Ga": 0.66, "Sn": 1.1, "I": -0.52, "Cl": -0.71}, "mean_basin_volumes_Å3": {"Ga": 24.7, "Sn": 24.3, "I": 44.4, "Cl": 32.1}}, "structure": {"cell": {"a": 4.466, "b": 14.562, "c": 10.443}, "sites": [["Ga", "4c", 0, 0.2838, 0.25], ["Sn", "4a", 0, 0, 0], ["I", "8f", 0, 0.3539, 0.5608], ["Cl", "4c", 0, 0.9189, 0.25]], "relaxed_in": "r²SCAN+rVV10", "starting_structure": "a calculated one from the Alexandria database"}, "ground_state": {"method": "r²SCAN+rVV10", "program": "our DFT code", "energy_above_hull_meV_per_atom": 95, "magnetic_order": "none"}, "run_times": {"this_property": ["Our DFT code, r²SCAN+rVV10 single point with Bader charges (10 atoms, 120 k-points): 45 s on 4 vCPUs (Intel Xeon)."]}}